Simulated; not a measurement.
{"formula": "Sc6P3Se2S", "space_group": "C2/m", "property": "pair of antisites", "of": {"defect": "S and Se on each other's sites", "charge": 0}, "method": {"name": "r²SCAN supercell, relaxed in a fixed cell", "program": "dft", "known_error": "It wasn't checked against measurement; in our tests larger cells changed it by up to 0.52 eV, and may change it by more where the two atoms aren't neighbours or leave their sites."}, "notes": ["Two nearby atoms of unlike elements, from among S and Se, were exchanged in a supercell of 48 atoms that repeats every 10.0 Å, and all atoms were relaxed in the fixed cell."], "caution": "Some of these results are doubtful; see the notes after them.", "structure": {"cell": {"a": 16.552, "b": 3.766, "c": 7.612, "beta": 104.05}, "sites": [["Sc", "4i", 0.161, 0, 0.0975], ["Sc", "4i", 0.1684, 0, 0.569], ["Sc", "4i", 0.4945, 0, 0.7545], ["P", "2a", 0, 0, 0], ["P", "4i", 0.3326, 0, 0.6653], ["Se", "4i", 0.3337, 0, 0.1664], ["S", "2c", 0, 0, 0.5]], "relaxed_in": "r²SCAN", "starting_structure": "a calculated one from the Alexandria database"}, "values": {"energy_to_exchange_two_nearby_atoms_eV": 0.0}, "ground_state": {"method": "r²SCAN", "program": "dft", "energy_above_hull_meV_per_atom": 13, "magnetic_order": "none"}, "notes_on_the_results": {"notes": ["The pair is S–Se (3.77 Å), whose exchange takes 0.00 eV.", "The mean distance to the atoms that were nearest to each site goes from 2.72 to 2.77 Å with Se on S's site (6 Sc) and from 2.77 to 2.71 Å with S on Se's site (6 Sc).", "A learned potential (PET-OMat) gave DFT its first guess, and found no other low minimum by pushing the atoms around this pair, leaving aside any in which it goes back. The relaxation kept any symmetry that the pair has, which may be all that stops its atoms from going back."]}, "run_times": {"this_property": ["The learned potential PET-OMat, relaxations of a supercell with an antisite pair (48 atoms, 1 defect position): 21 s on 16 vCPUs (AMD EPYC).", "r²SCAN relaxation in a fixed cell, 2 runs (48 atoms, 3×3×3 k-mesh, 4 steps): 64 s to 1.7 min each on 16 vCPUs (Intel Xeon).", "r²SCAN single point, 4 runs: from 54 s (12 atoms, 720 k-points) to 2.4 min (48 atoms, 3×3×3 k-mesh, spin-polarised) on 16 vCPUs, summing to 6.5 min.", "r²SCAN single point (12 atoms, 108 k-points): 40 s on 4 vCPUs (Intel Xeon).", "Together these used 2.6 vCPU-hours.", "Its runs, timed or not, include those on the perfect crystal."]}}